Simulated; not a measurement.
{"formula": "CaSmCuO3Cl", "space_group": "P4/nmm", "property": "refractive index and optical absorption", "method": {"name": "r²SCAN by independent particles, moved to HSE06's gap, without excitons, local fields, phonons or spin–orbit coupling", "program": "our DFT code", "known_error": "We have no test on magnets or with 4f electrons held in the core, and in our tests on 54 other crystals with direct gaps over 1.2 eV, it missed the refractive index measured below the gap by 3% on average."}, "notes": ["The onsets share the error of HSE06's gap. In our tests on nine magnetic oxides of copper, HSE06's gap was always wider than the measured one, by 1.4 eV on average.", "The remaining notes are on the crystal's structure and ground state.", "Sm is calculated as trivalent, with its 4f electrons held in the core, so their moment and levels are left out. Its PAW file is pslibrary's, regenerated with an added f projector that was set by agreement with VASP.", "Sm's empty 4f level may really lie below the conduction band, and narrow the gap.", "r²SCAN can choose the wrong magnetic order, or give one to a crystal that really has none."], "caution": "Some of these results are doubtful; see the notes after them.", "values": {"refractive_index_at_long_wavelengths": 2.09, "electronic_permittivity": 4.35, "refractive_index_at_589_nm": 2.19, "refractive_index_at_589_nm_by_polarisation": {"across c": 2.33, "along c": 1.89}, "birefringence_at_long_wavelengths": 0.319, "birefringence_at_589_nm": 0.438, "abbe_number": 11, "onset_of_direct_absorption_at_1_per_μm_eV": 3.58, "onset_above_band_gap_eV": 0.83, "onset_of_direct_absorption_at_10_per_μm_eV": 3.58, "direct_absorption_at_589_nm_per_μm": 0, "efficiency_of_an_ideal_solar_cell_0.5_μm_thick_by_direct_absorption_percent": 0.7}, "structure": {"origin_choice": 2, "cell": {"a": 3.884, "c": 13.522}, "sites": [["Ca", "2c", 0.25, 0.25, 0.3367], ["Sm", "2c", 0.25, 0.25, 0.0894], ["Cu", "2c", 0.25, 0.25, 0.7778], ["O", "2a", 0.75, 0.25, 0], ["O", "4f", 0.75, 0.25, 0.2244], ["Cl", "2c", 0.25, 0.25, 0.5764]], "relaxed_in": "r²SCAN", "starting_structure": "a calculated one from the Materials Project"}, "ground_state": {"method": "r²SCAN", "program": "our DFT code", "energy_above_hull_meV_per_atom": 0, "magnetic_order_without_4f_moments": "antiferromagnetic"}, "notes_on_the_results": {"notes": ["Every transition is moved up by 2.28 eV, which makes the least direct gap 3.58 eV, as in HSE06. The band gap in HSE06 is 2.75 eV, and without phonons nothing is absorbed between the two.", "The transition across r²SCAN's least direct gap is forbidden or nearly so: its Kane energy 2|p|²/m is under 0.01 eV. The first transition at that point whose mean Kane energy is 1 eV or more lies 2.28 eV higher. But absorption is strong just above that gap, so the transition across the least direct gap doesn't describe the edge.", "Some polarisation reaches 1 per μm at 3.58 eV, and at 4.62 eV all of them do, a spread of 1.04 eV. By axis, it is first reached at 3.58 eV across c and 4.62 eV along c.", "Up to 11 eV, the mean ε₂, smoothed, has peaks of 11 at 3.7 eV, 1.8 at 4.7 eV and 0.84 at 5.6 eV.", "Sunlight (AM1.5G) offers 3.5 mA/cm² above the band gap of 2.75 eV, of which a film 500 nm thick on a mirror, with no reflection at its front, absorbs 0.3 by direct transitions. With only the radiative loss of a perfect absorber with that gap, a film's efficiency would be 0.7%. With so indirect a gap a real film also absorbs with a phonon's help, as silicon does, and could be far more efficient. That is as uncertain as the absorption near the edge.", "The shift exceeds the gap that it corrects, so the strength of the absorption near the edge is uncertain. Where that absorption is strong, the index is uncertain too, even at long wavelengths. In a magnet one shift for all transitions is crude, and those within an ion's own shell, which colour many such crystals, are missing. The 4f electrons of Sm are held in the core, so every transition from or to them is missing, and the real crystal can absorb light below these onsets.", "The remaining notes are on the crystal's structure and ground state.", "Without a U, the gap in r²SCAN of a compound with moments on an open d shell can be several times too narrow."]}, "run_times": {"this_property": ["Our DFT code, HSE06 single point with band energies (28 atoms, 16 k-points, bands at 4 k-points, spin-polarised): 9.8 min on 16 vCPUs (AMD EPYC).", "Our DFT code, r²SCAN single point with independent-particle optics, 2 runs (28 atoms, 100 k-points, spin-polarised): 75 s (1 k-point for the optics, 77 empty bands) and 29 min (126 empty bands) on 16 vCPUs (AMD EPYC).", "Together these used 11 vCPU-hours."]}}